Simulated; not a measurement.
{"formula": "MgZn2O3", "space_group": "Immm", "property": "refractive index and optical absorption", "method": {"name": "r²SCAN by independent particles, moved to HSE06's gap, without excitons, local fields, phonons or spin–orbit coupling", "program": "dft", "known_error": "In our tests on 54 crystals with direct gaps over 1.2 eV, it missed the refractive index measured below the gap by 3% on average, while Abbe numbers were about a quarter too high, and absorption near the edge was often only half the measured."}, "notes": ["The onsets share the error of HSE06's gap. In our tests on 31 oxides and halides of Zn, Cd, Ga, In, Ge, Sn or Sb, HSE06's gap was nearly always narrower than the measured one, by 0.55 eV on average.", "The remaining notes are on the crystal's structure and ground state.", "The gap of an oxide of Zn, Cd, In or tetravalent Sn in r²SCAN is often half the real one."], "caution": "The crystal's structure or ground state is in some doubt; see the notes after the results.", "structure": {"cell": {"a": 3.007, "b": 4.246, "c": 9.005}, "sites": [["Mg", "2a", 0, 0, 0], ["Zn", "4i", 0, 0, 0.3324], ["O", "2d", 0.5, 0, 0.5], ["O", "4j", 0.5, 0, 0.1633]], "relaxed_in": "r²SCAN", "starting_structure": "a calculated one from the Alexandria database"}, "values": {"refractive_index_at_long_wavelengths": 1.92, "electronic_permittivity": 3.7, "refractive_index_at_589_nm": 1.96, "refractive_index_at_589_nm_by_polarisation": {"along a": 1.95, "along b": 1.97, "along c": 1.95}, "birefringence_at_long_wavelengths": 0.013, "birefringence_at_589_nm": 0.014, "abbe_number": 40, "onset_of_direct_absorption_at_1_per_μm_eV": 4.82, "onset_above_band_gap_eV": 1.27, "onset_of_direct_absorption_at_10_per_μm_eV": 5.15, "direct_absorption_at_589_nm_per_μm": 0, "efficiency_of_an_ideal_solar_cell_0.5_μm_thick_by_direct_absorption_percent": 0.0}, "ground_state": {"method": "r²SCAN", "program": "dft", "energy_above_hull_meV_per_atom": 65, "magnetic_order": "none"}, "notes_on_the_results": {"notes": ["Every transition is moved up by 1.21 eV, which makes the least direct gap 4.31 eV, as in HSE06. The band gap in HSE06 is 3.55 eV, and without phonons nothing is absorbed between the two.", "The transition across r²SCAN's least direct gap, at Γ, is weak: its Kane energy 2|p|²/m is 0.16 eV, as a mean over polarisations (0.49 along a, 0.00 along b and 0.00 along c). The first transition at that point whose mean Kane energy is 1 eV or more lies 0.52 eV higher.", "Direct absorption that is under 1 per μm, but can still matter in a thick piece, begins at the least direct gap of 4.31 eV.", "Some polarisation reaches 1 per μm at 4.68 eV, and at 4.83 eV all of them do, a spread of 0.14 eV. By axis, it is first reached at 4.68 eV along a, 4.83 eV along b and 4.82 eV along c.", "Up to 11 eV, the mean ε₂, smoothed by 0.1 eV, has a peak of 4.2 at 9.7 eV.", "The remaining notes are on the crystal's structure and ground state.", "Another structure of this formula, one from Alexandria in space group Cc, lies 18 meV per atom below the crystal."]}, "run_times": {"this_property": ["HSE06 single point with band energies (6 atoms, 144 k-points, bands at 6 k-points): 11 s on 16 vCPUs (AMD EPYC).", "r²SCAN single point with independent-particle optics (6 atoms, 243 k-points, 42 bands, k·p interpolation between the k-points): 23 s on 4 vCPUs (AMD EPYC).", "r²SCAN single point with independent-particle optics (6 atoms, 243 k-points, 1 k-point for the optics, 10 empty bands): 7 s on 4 vCPUs (AMD EPYC).", "Together these used 4.9 vCPU-minutes."]}}